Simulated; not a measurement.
{"formula": "Co6CuP4", "space_group": "P-6m2", "property": "magnetic moments under pressure", "method": {"name": "r²SCAN, from cells of slightly less and more volume with the shape and atoms relaxed, at 0 K", "program": "dft", "known_error": "In our tests of r²SCAN on three strongly magnetic metals, the net moment's fall with pressure was within 12% of the measured one in two of them, but three times too small in YFe₂, and in 29 crystals whose d ln m/d ln V was 1 or more, another meta-GGA found no magnetic order in half, and typically differed by a factor of two in the rest."}, "notes": ["The remaining notes are on the crystal's structure and ground state.", "r²SCAN puts the magnetic metals Cr, Fe and Co too low in energy beside many of their compounds, so one that has been made can seem unstable, most of all where that element is among its competing phases.", "r²SCAN can give a metal moments that are too large, or that the real one lacks, and can choose the wrong order."], "values": {"log_moment_slope_with_log_volume": 3.58, "hydrostatic_bulk_modulus_GPa": 225}, "structure": {"cell": {"a": 6.521, "c": 3.248}, "sites": [["Co", "3j", 0.536, 0.464, 0], ["Co", "3k", 0.1961, 0.8039, 0.5], ["Cu", "1a", 0, 0, 0], ["P", "1c", "1/3", "2/3", 0], ["P", "3k", 0.8175, 0.1825, 0.5]], "relaxed_in": "r²SCAN", "starting_structure": "a calculated one, made by putting other elements into a structure from the Materials Project or the Crystallography Open Database and relaxing it with the learned potential PET-OMat"}, "ground_state": {"method": "r²SCAN", "program": "dft", "energy_above_hull_meV_per_atom": 19, "magnetic_order": "antiferromagnetic"}, "notes_on_the_results": {"notes": ["With 2% less and more volume (steps of 0.02 in ln V), and the shape and atoms relaxed, in the same magnetic order, the pressure changes by +4.72 and −4.28 GPa, which is a bulk modulus of 225 GPa. Each 1% of volume changes a by 0.30% and c by 0.39%.", "The integral of the spin density's size, which is 0.17 μB per atom, changes by −6.89% when squeezed and by +7.43% when stretched, so d ln m/d ln V is 3.58."]}, "run_times": {"this_property": ["r²SCAN relaxation in a fixed cell, 6 runs (22 atoms, 432 k-points, spin-polarised): from 98 s (2 steps) to 2.6 min (4 steps) on 16 vCPUs (AMD EPYC), summing to 12 min."]}}